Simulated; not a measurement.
{"formula": "Mg2Rh3As", "space_group": "R-3m", "property": "relaxed structure and formation energy", "method": {"name": "r²SCAN", "program": "dft", "known_error": "On alloys and other crystals with few anions or none in our tests, it missed measured formation enthalpies by 0.05 eV per atom and volumes by 1.5% on average. Its competing phases and elements may have used any of our builds. Put on one zero, their energies agreed within 0.13 meV per atom in nine of ten, but about one magnetic run in fifty ended in another state."}, "notes": ["A learned potential took the relaxation's first steps, and DFT finished it. No distortion of lower symmetry was looked for, except any that an order of spins or orbitals brings, so the crystal may be unstable against one.", "The hull is built from a list of measured and predicted phases of these elements, in the same method. Most of those were relaxed by a learned potential and then loosely by DFT, which in a few left the potential's cell as it was.", "In our tests the cohesive energies of 22 transition metals missed by 0.4 eV per atom on average, and a compound carries its elements' errors in proportion.", "The states at the Fermi level are averaged over about 0.1 eV.", "The formation energy is relative to hcp Mg, fcc Rh and black As (not its usual form).", "Our list of phases has no other structure of this formula, so none was compared."], "values": {"formation_energy_eV_per_atom": -0.531, "energy_above_hull_meV_per_atom": 70, "cohesive_energy_eV_per_atom": 4.3, "band_gap_eV": 0.0, "states_at_fermi_level_per_eV_per_atom": 0.56, "unenhanced_sommerfeld_coefficient_mJ_per_K2_per_mol_of_atoms": 1.31, "density_g_per_cm3": 7.58, "volume_Å3_per_atom": 15.77, "magnetic_order": "none", "dimensions_of_bonding": 3, "is_polar": false, "nearest_neighbours_Å": {"Rh–As": 2.43, "Mg–Rh": 2.8}, "neighbours": {"Mg": "9 Rh (3 at 2.80 and 6 at 3.05 Å), 4 Mg (1 at 2.83 and 3 at 3.25 Å) and 3 As at 3.15 Å", "Rh": "2 As at 2.43 Å (180° apart), 4 Rh at 2.70 Å and 6 Mg (2 at 2.80 and 4 at 3.05 Å)", "As": "6 Rh at 2.43 Å and 6 Mg at 3.15 Å"}, "lowest_mixture_of_other_formulas": [{"formula": "Mg5Rh6As", "space_group": "Immm", "share_of_atoms": 0.683, "formation_energy_eV_per_atom": -0.583, "structure_is_from": "Alexandria"}, {"formula": "Mg4Rh7As6", "space_group": "Im-3m", "share_of_atoms": 0.207, "formation_energy_eV_per_atom": -0.699, "structure_is_from": "the Materials Project"}, {"formula": "Rh2As", "space_group": "Fm-3m", "share_of_atoms": 0.11, "formation_energy_eV_per_atom": -0.525, "structure_is_from": "the Materials Project"}], "energy_above_that_mixture_meV_per_atom": 70}, "structure": {"cell": {"a": 5.408, "c": 11.21}, "sites": [["Mg", "6c", 0, 0, 0.3738], ["Rh", "9d", 0.5, 0, 0.5], ["As", "3a", 0, 0, 0]], "relaxed_in": "r²SCAN", "before_relaxation": {"source": "a calculated one from the Alexandria database", "space_group": "R-3m", "cell": {"a": 5.457, "c": 11.324}, "sites": [["Mg", "6c", 0, 0, 0.3738], ["Rh", "9d", 0.5, 0, 0.5], ["As", "3a", 0, 0, 0]]}}, "notes_on_the_results": {"notes": ["Through its 3 As, Mg shares edges with 3 Mg, and corners with 9 Mg (Mg–As–Mg 118 to 180°). That count leaves out Rh.", "No lower state came from starting with parallel or opposed spins."]}, "run_times": {"relaxation_and_ground_state": ["The learned potential PET-MAD, first guess at the structure, which DFT may not use (6 atoms): 11 s on 4 vCPUs (AMD EPYC).", "r²SCAN single point, 9 runs: from 5 s (6 atoms, 400 k-points, light settings) to 11 s (6 atoms, 10×10×10 k-mesh) on 4 vCPUs (AMD EPYC), summing to 67 s.", "r²SCAN single point, 3 runs (12 atoms, 200 k-points, spin-polarised, light settings): 12 to 14 s each on 16 vCPUs (AMD EPYC), summing to 38 s.", "r²SCAN relaxation (6 atoms, 500 k-points, 4 steps): 9 s on 4 vCPUs (AMD EPYC).", "r²SCAN single point with band energies (6 atoms, 8×8×8 k-mesh, bands at 241 k-points): 13 s on 4 vCPUs (AMD EPYC).", "Together these used 17 vCPU-minutes."]}}